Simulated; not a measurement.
{"series": "Ions by the loss of X from B(OH2)X3, in the gas", "what_changes": "the ligand X", "about": "These values are gathered from the members' own records, and the series may have further members that aren't given here. A pair of members is compared in the methods that have both. The methods disagree on it if two put it in opposite orders, each by more than any stated margin, and it's otherwise too close to tell if one is within that margin. Signs are counted likewise. A percentage is null where the mean size is within the margin. Agreement between methods doesn't show that they're right.", "quantities": [{"quantity": "the threshold at 0 K of dissociative attachment, with the electron on what is lost, in eV"}, {"quantity": "the threshold at 0 K of dissociative ionisation, in eV", "methods_and_checks": ["A threshold is the least energy that an electron has to bring for the parts at rest, with no barrier or resonance calculated, and a negative one means that the step gives out energy. Single points in PySCF, in a triple-zeta basis with diffuse functions (quadruple zeta for CCSD(T)), on ωB97X-D3(BJ) structures, with a shared spin–orbit shift and, unless the value is vertical, zero-point energy. A member may never have been made. Each ion has the lowest form that any start reached. Other isomers weren't searched for, and may lie lower. The check that follows covers only the members that are marked as within it. On 16 measured thresholds of dissociative ionisation (of halomethanes, three hydrides and three carbonyls), ωB97M-V is off by a mean of 0.25 eV (2.1%), which passes the limit of 3% that was set beforehand, as do its trends."], "members": [{"member": "e⁻ + BH3(OH2) → BH2(OH2)⁺ + H + 2 e⁻ (X = H)", "ωB97M-V": 9.94, "PBE0-D3(BJ)": 9.93, "r²SCAN-D4": 9.99, "B2GP-PLYP-D3(BJ)": 9.85, "CCSD(T)": 9.97}, {"member": "e⁻ + BMe3(OH2) → BMe2(OH2)⁺ + CH3 + 2 e⁻ (X = Me)", "ωB97M-V": 8.83, "PBE0-D3(BJ)": 8.77, "r²SCAN-D4": 8.65, "B2GP-PLYP-D3(BJ)": 8.74, "CCSD(T)": 8.91}, {"member": "e⁻ + BF3(OH2) → BF2(OH2)⁺ + F + 2 e⁻ (X = F)", "ωB97M-V": 13.05, "PBE0-D3(BJ)": 12.97, "r²SCAN-D4": 13.08, "B2GP-PLYP-D3(BJ)": 13.03, "CCSD(T)": 13.12}, {"member": "e⁻ + BCl3(OH2) → BCl2(OH2)⁺ + Cl + 2 e⁻ (X = Cl)", "ωB97M-V": 10.62, "PBE0-D3(BJ)": 10.62, "r²SCAN-D4": 10.62, "B2GP-PLYP-D3(BJ)": 10.52, "CCSD(T)": 10.63}], "agreement": {"margin": 0.05, "all methods": {"on_each_member's_sign": {"agree": 4, "disagree": 0}, "on_each_pair's_order": {"agree": 6, "disagree": 0}}, "PBE0-D3(BJ) against ωB97M-V": {"on_each_member's_sign": {"agree": 4, "disagree": 0}, "on_each_pair's_order": {"agree": 6, "disagree": 0}, "mean_difference": -0.0375, "mean_absolute_difference_as_percent_of_the_mean_size": 0.4, "mean_absolute_difference_in_changes_between_members_as_percent_of_their_mean_size": 2.2}, "r²SCAN-D4 against ωB97M-V": {"on_each_member's_sign": {"agree": 4, "disagree": 0}, "on_each_pair's_order": {"agree": 6, "disagree": 0}, "mean_difference": -0.025, "mean_absolute_difference_as_percent_of_the_mean_size": 0.6, "mean_absolute_difference_in_changes_between_members_as_percent_of_their_mean_size": 5.4}, "B2GP-PLYP-D3(BJ) against ωB97M-V": {"on_each_member's_sign": {"agree": 4, "disagree": 0}, "on_each_pair's_order": {"agree": 6, "disagree": 0}, "mean_difference": -0.075, "mean_absolute_difference_as_percent_of_the_mean_size": 0.7, "mean_absolute_difference_in_changes_between_members_as_percent_of_their_mean_size": 1.8}, "CCSD(T) against ωB97M-V": {"on_each_member's_sign": {"agree": 4, "disagree": 0}, "on_each_pair's_order": {"agree": 6, "disagree": 0}, "mean_difference": 0.0475, "mean_absolute_difference_as_percent_of_the_mean_size": 0.4, "mean_absolute_difference_in_changes_between_members_as_percent_of_their_mean_size": 1.9}}}, {"quantity": "the threshold at 0 K of dissociative attachment, with the electron on what remains, in eV"}]}